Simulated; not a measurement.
{"formula": "K2TaI2Br4", "space_group": "P-1", "property": "relaxed structure and formation energy", "method": {"name": "r²SCAN+rVV10", "program": "dft"}, "notes": ["A learned potential took the relaxation's first steps, and DFT finished it. No distortion of lower symmetry was looked for, except any that an order of spins or orbitals brings, so the crystal may be unstable against one.", "The values with spin–orbit coupling rest on a further run, with no atom moved and the spins started along c. All the others leave it out.", "The hull is built from a list of measured and predicted phases of these elements, in the same method. Most of those were relaxed by a learned potential and then loosely by DFT, which in a few left the potential's cell as it was.", "In our tests the cohesive energies of 22 transition metals missed by 0.4 eV per atom on average, and a compound carries its elements' errors in proportion.", "A label such as Br1 counts that element's sites, in the structure's order.", "The formation energy is relative to bcc K, bcc Ta, solid I₂ and solid Br₂.", "Our list of phases has no other structure of this formula, so none was compared.", "Its gap is called direct or indirect in the zone of the magnetic cell, which is twice as large as the crystal's primitive cell and folds its bands.", "Without a U, the gap in r²SCAN+rVV10 of a compound with moments on an open d shell can be several times too narrow.", "The magnetic orders were compared without spin–orbit coupling, which is strong on Ta, and can change which is lowest.", "r²SCAN+rVV10 can choose the wrong magnetic order, or give one to a crystal that really has none."], "caution": "Some of these results are doubtful; see the notes after them.", "structure": {"cell": {"a": 7.394, "b": 7.4, "c": 7.544, "alpha": 117.59, "beta": 117.07, "gamma": 93.32}, "sites": [["K", "2i", 0.2538, 0.7029, 0.496], ["Ta", "1a", 0, 0, 0], ["I", "2i", 0.2349, 0.1773, 0.4929], ["Br", "2i", 0.2079, 0.7311, 0.9441], ["Br", "2i", 0.2866, 0.2719, 0.0644]], "relaxed_in": "r²SCAN+rVV10", "before_relaxation": {"source": "a calculated one from the Alexandria database", "space_group": "C2/m", "cell": {"a": 13.622, "b": 7.6, "c": 7.731, "beta": 122.63}, "sites": [["K", "4i", 0.2531, 0, 0.7922], ["Ta", "2a", 0, 0, 0], ["I", "4i", 0.2399, 0, 0.3113], ["Br", "8j", 0.0365, 0.2394, 0.8046]]}}, "values": {"formation_energy_eV_per_atom": -1.317, "energy_above_hull_meV_per_atom": 24, "cohesive_energy_eV_per_atom": 3.43, "band_gap_eV": 0.4, "gap_is_direct": false, "least_direct_gap_eV": 0.54, "density_g_per_cm3": 4.51, "volume_Å3_per_atom": 34.04, "magnetic_order": "antiferromagnetic", "kind_of_order_is_decided_in_this_method": false, "net_moment_μB_per_formula_unit": 0.0, "formation_energy_with_spin_orbit_eV_per_atom": -1.312, "band_gap_with_spin_orbit_eV": 0.37, "dimensions_of_bonding": 3, "is_polar": false, "nearest_neighbours_Å": {"Ta–Br": 2.54, "Ta–I": 2.81, "K–Br": 3.4}, "neighbours": {"K": "8 Br (4 at 3.40 to 3.47 and 4 at 4.13 to 4.40 Å) and 4 I at 3.53 to 3.87 Å [distorted KBr₈I₄ cuboctahedron]", "Ta": "4 Br (2 at 2.54 and 2 at 2.58 Å) and 2 I at 2.81 Å [TaBr₄I₂ octahedron]", "I": "1 Ta at 2.81 Å and 4 K at 3.53 to 3.87 Å", "Br1": "1 Ta at 2.58 Å and 4 K (2 at 3.40 to 3.46 and 2 at 4.13 to 4.20 Å)", "Br2": "1 Ta at 2.54 Å and 2 K at 3.42 and 3.47 Å"}, "lowest_mixture_of_other_formulas": [{"formula": "KTaBr6", "space_group": "C2/c", "share_of_atoms": 0.387, "formation_energy_eV_per_atom": -1.304, "structure_is_by_analogy": true}, {"formula": "KI", "space_group": "Fm-3m", "share_of_atoms": 0.309, "formation_energy_eV_per_atom": -1.693, "structure_is_from": "the Materials Project"}, {"formula": "TaI2Br2", "space_group": "Immm", "share_of_atoms": 0.169, "formation_energy_eV_per_atom": -0.808, "structure_is_by_analogy": true}, {"formula": "K2Ta3Br9", "space_group": "C2/m", "share_of_atoms": 0.135, "formation_energy_eV_per_atom": -1.308, "structure_is_by_analogy": true}], "energy_above_that_mixture_meV_per_atom": 24}, "notes_on_the_results": {"notes": ["The lowest orders lie so close that the rougher and the final runs rank them differently, so the kind of order isn't decided.", "The crystal's relaxation began in space group C2/m with 9 atoms in the primitive cell, and didn't keep that symmetry.", "Spin–orbit coupling changes the gap by at most a third, and on average narrows the direct gaps by under a third of the least one, so the bands are taken not to be inverted by it."], "on_the_method": {"known_error": "On compounds with a large volume per atom in our tests, it missed measured formation enthalpies by 0.06 eV per atom and volumes by 1.7% on average. Its competing phases and elements may have used any of our builds. Put on one zero, their energies agreed within 0.13 meV per atom in nine of ten, but about one magnetic run in fifty ended in another state."}}, "run_times": {"relaxation_and_ground_state": ["The learned potential PET-MAD, first guess at the structure, which DFT may not use (9 atoms): 11 s on 4 vCPUs (Intel Xeon).", "r²SCAN+rVV10 single point, 2 runs (9 atoms): 13 s (120 k-points, light settings) and 16 s (3×3×3 k-mesh, spin-polarised) on 4 vCPUs (Intel Xeon).", "r²SCAN+rVV10 single point, 17 runs (spin-polarised): from 6 s (9 atoms, 120 k-points, light settings) to 2.2 min (18 atoms, 168 k-points) on 16 vCPUs (Intel Xeon), summing to 8.0 min.", "r²SCAN+rVV10 relaxation, 3 runs (spin-polarised): from 13 s (9 atoms, 5×5×5 k-mesh, 2 steps) to 73 s (18 atoms, 32 k-points, 12 steps) on 16 vCPUs (Intel Xeon), summing to 2.0 min.", "r²SCAN+rVV10 single point with band energies, 3 runs (18 atoms, spin-polarised): from 22 s (24 k-points, bands at 13 k-points) to 92 s (168 k-points, bands at 66 k-points) on 16 vCPUs (Intel Xeon), summing to 3.4 min.", "r²SCAN+rVV10+SOC single point with band energies, 2 runs (18 atoms, 24 k-points): 75 s (bands at 13 k-points) and 1.9 min (with a search for the band edges over many further k-points) on 16 vCPUs (Intel Xeon).", "Together these used 4.4 vCPU-hours."]}}